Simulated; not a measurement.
{"formula": "Li3Al(BO3)2", "space_group": "P-1", "property": "phonon spectrum", "method": {"name": "harmonic phonons by finite displacements in r²SCAN", "program": "The DFT code for the forces and phonopy 4.13 for the interpolation, with our own scripts for the force constants and sums", "known_error": "In our tests of r²SCAN on insulators without moments, the highest optical frequency at Γ, without any longitudinal shift, was typically 1.3% from the measured one (91 crystals) and the entropy at 298 K 1.2% (62), with nine in ten within about 6 and 4%, but one soft polar mode was 30% too low."}, "notes": ["The force constants are from frozen waves at 8 distinct wavevectors, on a superlattice that is at least 9 Å across.", "The LO–TO splitting is from Born charges and ε∞ found by perturbation theory with r²SCAN.", "The optical frequencies at Γ are without the shift of the longitudinal modes.", "On a superlattice under 10 Å across the displacements may be off by 5% or more, since it has few of the long waves on which they rest.", "The sums over the modes are given whether or not the crystal survives to each temperature, and leave out anharmonicity and thermal expansion.", "An instability between the calculated wavevectors could be missed, as could a weak one to a uniform strain.", "The Debye temperature is that of a Debye spectrum with the same mean frequency, and can lie far from the usual one, which rests on the sound waves.", "The dispersion's lines are in the reciprocal axes of the conventional cell, and run from Γ up to the wave that doubles the primitive cell. A point with * is interpolated, which is least sure for the lowest branches, and can make a real mode imaginary. At ζ = 0 the longitudinal modes have their shift for that direction. On a superlattice under 10 Å across, a low mode with * can be off by half or more, as one was in our test of HfVGe.", "Wavevectors q are in the reciprocal axes of the conventional cell.", "The remaining notes are on the crystal's structure and ground state.", "The gap in r²SCAN is typically 20 to 30% too narrow, by our tests."], "caution": "The crystal's structure or ground state is in some doubt; see the notes after the results.", "values": {"has_imaginary_modes": false, "highest_frequency_cm-1": 1490, "optical_frequencies_at_gamma_cm-1": [114, 136, 144, 150, 155, 174, 178, 183, 207, 218, 228, 235, 238, 248, 248, 292, 295, 310, 310, 318, 346, 349, 355, 378, 390, 405, 420, 439, 450, 461, 469, 478, 481, 488, 506, 510, 511, 525, 528, 530, 538, 542, 547, 589, 601, 616, 632, 676, 695, 708, 730, 736, 754, 757, 773, 814, 817, 946, 956, 998, 1011, 1149, 1187, 1208, 1210, 1359, 1367, 1406, 1428], "highest_longitudinal_frequency_at_gamma_cm-1": 1490, "frequencies_at_zone_boundary_cm-1": {"q = (0, 0, 1/2)": [75, 84, 100, 104, 142, 143, 150, 152, 172, 199, 200, 209, 216, 218, 231, 238, 246, 252, 276, 293, 308, 311, 321, 326, 359, 361, 374, 391, 391, 425, 428, 437, 451, 471, 475, 483, 494, 498, 511, 518, 521, 528, 542, 552, 575, 590, 599, 600, 618, 628, 682, 692, 718, 737, 743, 756, 766, 773, 814, 822, 946, 958, 1004, 1012, 1150, 1197, 1217, 1228, 1373, 1383, 1431, 1449], "q = (0, 1/2, 0)": [75, 97, 115, 119, 144, 156, 161, 167, 176, 193, 201, 209, 224, 229, 230, 246, 249, 257, 274, 280, 289, 298, 311, 325, 361, 368, 383, 389, 408, 414, 432, 445, 452, 468, 473, 481, 497, 503, 509, 514, 525, 535, 545, 552, 568, 591, 592, 600, 619, 630, 680, 692, 720, 730, 744, 755, 761, 781, 815, 823, 946, 967, 1003, 1007, 1160, 1183, 1204, 1215, 1367, 1372, 1420, 1457], "q = (0, 1/2, 1/2)": [82, 98, 100, 117, 124, 127, 140, 167, 172, 178, 180, 207, 218, 221, 240, 246, 261, 263, 282, 289, 289, 302, 325, 329, 362, 377, 400, 400, 421, 426, 436, 445, 448, 464, 472, 490, 499, 508, 513, 517, 521, 532, 536, 540, 549, 556, 592, 593, 621, 625, 684, 695, 708, 742, 750, 757, 768, 792, 815, 820, 946, 966, 1000, 1010, 1162, 1187, 1204, 1210, 1364, 1369, 1380, 1469], "q = (1/2, 1/2, 1/2)": [99, 131, 133, 151, 154, 165, 167, 175, 177, 177, 202, 209, 221, 228, 235, 239, 240, 260, 282, 285, 301, 306, 312, 322, 340, 357, 369, 399, 405, 422, 436, 444, 448, 456, 456, 469, 501, 504, 507, 516, 527, 534, 549, 549, 560, 563, 595, 599, 617, 629, 694, 700, 714, 742, 747, 754, 765, 769, 780, 796, 956, 967, 1022, 1031, 1179, 1186, 1247, 1281, 1364, 1400, 1405, 1428], "q = (1/2, 1/2, 0)": [103, 111, 136, 144, 159, 170, 173, 176, 181, 181, 204, 211, 220, 221, 228, 249, 262, 276, 281, 296, 298, 304, 320, 329, 337, 350, 379, 382, 394, 401, 413, 439, 444, 456, 464, 479, 493, 508, 512, 521, 526, 532, 543, 547, 554, 569, 599, 603, 628, 637, 689, 691, 719, 746, 752, 758, 761, 762, 789, 790, 955, 967, 1022, 1032, 1175, 1181, 1264, 1265, 1366, 1393, 1409, 1435], "q = (1/2, 0, 0)": [111, 129, 136, 148, 160, 171, 179, 181, 185, 194, 205, 205, 212, 221, 233, 245, 246, 255, 267, 282, 286, 304, 308, 309, 332, 342, 382, 407, 414, 432, 433, 434, 445, 450, 460, 467, 488, 499, 514, 517, 524, 535, 537, 547, 555, 582, 588, 611, 625, 632, 693, 695, 725, 743, 745, 749, 763, 773, 780, 786, 960, 960, 1017, 1038, 1160, 1197, 1282, 1283, 1367, 1396, 1410, 1429], "q = (1/2, 0, 1/2)": [121, 134, 145, 150, 158, 163, 175, 183, 185, 194, 197, 205, 211, 225, 245, 250, 261, 264, 268, 282, 288, 309, 312, 324, 337, 341, 384, 386, 395, 395, 431, 439, 447, 450, 459, 469, 483, 498, 499, 523, 530, 542, 548, 549, 562, 572, 584, 603, 633, 634, 695, 700, 724, 742, 747, 748, 767, 768, 787, 788, 959, 960, 1017, 1037, 1162, 1204, 1257, 1277, 1369, 1406, 1420, 1422]}, "dispersion_cm-1": {"(ζ, 0, 0)": {"ζ = 0": [0, 0, 0, 114, 136, 144, 150, 155, 174, 178, 183, 207, 218, 228, 236, 238, 248, 248, 292, 298, 310, 311, 318, 347, 350, 355, 378, 400, 405, 425, 440, 450, 461, 470, 478, 488, 506, 506, 511, 512, 528, 530, 535, 538, 547, 567, 589, 608, 631, 632, 676, 695, 708, 730, 739, 756, 757, 773, 814, 838, 951, 956, 998, 1011, 1149, 1199, 1208, 1318, 1359, 1369, 1406, 1457], "ζ = 1/4*": [67, 90, 131, 142, 147, 152, 163, 173, 180, 183, 189, 208, 218, 225, 235, 237, 248, 253, 267, 286, 288, 296, 321, 331, 340, 356, 376, 397, 412, 431, 437, 446, 450, 471, 476, 480, 485, 492, 507, 514, 528, 533, 542, 546, 564, 569, 590, 613, 624, 633, 684, 696, 708, 731, 743, 751, 759, 775, 799, 817, 953, 961, 1007, 1026, 1154, 1194, 1241, 1309, 1362, 1386, 1403, 1446], "ζ = 1/2": [111, 129, 136, 148, 160, 171, 179, 181, 185, 194, 205, 205, 212, 221, 233, 245, 246, 255, 267, 282, 286, 304, 308, 309, 332, 342, 382, 407, 414, 432, 433, 434, 445, 450, 460, 467, 488, 499, 514, 517, 524, 535, 537, 547, 555, 582, 588, 611, 625, 632, 693, 695, 725, 743, 745, 749, 763, 773, 780, 786, 960, 960, 1017, 1038, 1160, 1197, 1282, 1283, 1367, 1396, 1410, 1429]}, "(0, ζ, 0)": {"ζ = 0": [0, 0, 0, 114, 136, 145, 150, 155, 175, 178, 193, 207, 225, 228, 238, 240, 248, 248, 292, 299, 310, 311, 318, 347, 355, 363, 378, 396, 405, 420, 439, 450, 461, 477, 478, 482, 488, 506, 511, 515, 526, 528, 538, 542, 547, 577, 589, 601, 632, 635, 678, 695, 725, 730, 746, 757, 758, 773, 814, 824, 955, 956, 1002, 1011, 1149, 1187, 1208, 1220, 1359, 1406, 1419, 1456], "ζ = 1/4*": [45, 68, 103, 118, 120, 147, 161, 163, 174, 188, 198, 209, 221, 224, 229, 241, 244, 260, 287, 291, 302, 306, 311, 338, 357, 366, 377, 396, 405, 421, 433, 444, 458, 470, 479, 483, 493, 507, 509, 516, 522, 525, 542, 548, 561, 579, 595, 602, 622, 636, 679, 694, 722, 731, 745, 755, 761, 776, 815, 824, 949, 964, 1002, 1009, 1154, 1185, 1206, 1217, 1360, 1392, 1420, 1456], "ζ = 1/2": [75, 97, 115, 119, 144, 156, 161, 167, 176, 193, 201, 209, 224, 229, 230, 246, 249, 257, 274, 280, 289, 298, 311, 325, 361, 368, 383, 389, 408, 414, 432, 445, 452, 468, 473, 481, 497, 503, 509, 514, 525, 535, 545, 552, 568, 591, 592, 600, 619, 630, 680, 692, 720, 730, 744, 755, 761, 781, 815, 823, 946, 967, 1003, 1007, 1160, 1183, 1204, 1215, 1367, 1372, 1420, 1457]}, "(0, 0, ζ)": {"ζ = 0": [0, 0, 0, 114, 136, 144, 150, 155, 174, 178, 186, 207, 223, 228, 235, 238, 248, 249, 292, 295, 310, 314, 318, 346, 355, 355, 378, 390, 405, 420, 441, 450, 461, 473, 478, 482, 497, 506, 510, 511, 525, 528, 538, 542, 547, 589, 590, 602, 616, 632, 680, 695, 718, 730, 746, 757, 771, 773, 814, 822, 946, 956, 1006, 1011, 1149, 1198, 1208, 1237, 1359, 1406, 1420, 1450], "ζ = 1/4*": [40, 54, 88, 113, 119, 142, 150, 163, 178, 181, 192, 205, 223, 227, 233, 241, 246, 249, 285, 299, 303, 308, 321, 338, 356, 360, 379, 387, 400, 416, 435, 451, 454, 471, 474, 481, 499, 505, 507, 515, 520, 528, 539, 549, 563, 590, 595, 601, 617, 630, 681, 694, 718, 734, 744, 757, 769, 773, 814, 822, 946, 957, 1005, 1012, 1149, 1198, 1212, 1233, 1364, 1395, 1427, 1450], "ζ = 1/2": [75, 84, 100, 104, 142, 143, 150, 152, 172, 199, 200, 209, 216, 218, 231, 238, 246, 252, 276, 293, 308, 311, 321, 326, 359, 361, 374, 391, 391, 425, 428, 437, 451, 471, 475, 483, 494, 498, 511, 518, 521, 528, 542, 552, 575, 590, 599, 600, 618, 628, 682, 692, 718, 737, 743, 756, 766, 773, 814, 822, 946, 958, 1004, 1012, 1150, 1197, 1217, 1228, 1373, 1383, 1431, 1449]}}, "density_of_states": {"bin_width_cm-1": 100, "percent_of_modes": [2, 13, 15, 9, 13, 13, 7, 9, 2, 3, 3, 3, 3, 3, 3]}, "mean_frequency_cm-1": 552, "mean_frequency_by_element_cm-1": {"Li": 423, "Al": 475, "B": 900, "O": 513}, "debye_temperature_of_the_mean_frequency_K": 1059, "widest_gap_cm-1": 111, "branch_groups": [{"branches": 50, "range_cm-1": [0, 652], "kinetic_energy_percent": {"O": 49, "Li": 35}}, {"branches": 10, "range_cm-1": [676, 848], "kinetic_energy_percent": {"O": 55, "B": 31, "Al": 12}}, {"branches": 2, "range_cm-1": [945, 970], "kinetic_energy_percent": {"O": 91}}, {"branches": 2, "range_cm-1": [998, 1038], "kinetic_energy_percent": {"O": 90}}, {"branches": 4, "range_cm-1": [1149, 1318], "kinetic_energy_percent": {"B": 70, "O": 29}}, {"branches": 4, "range_cm-1": [1356, 1490], "kinetic_energy_percent": {"B": 71, "O": 29}}], "zero_point_energy_meV_per_atom": 102.7, "vibrational_free_energy_meV_per_atom": {"50 K": 103, "100 K": 102, "200 K": 97, "298 K": 86, "600 K": 25, "1000 K": -106}, "vibrational_entropy_J_per_K_mol_atoms": {"50 K": 0.4, "100 K": 2.4, "200 K": 7.6, "298 K": 12.8, "600 K": 25.6, "1000 K": 37.0}, "isochoric_heat_capacity_J_per_K_mol_atoms": {"50 K": 1.3, "100 K": 4.7, "200 K": 10.9, "298 K": 15.1, "600 K": 21.0, "1000 K": 23.3}, "isochoric_specific_heat_at_298_K_J_per_g_K": 1.1, "mean_on_site_force_constant_N_per_m": {"Li": 81, "Al": 460, "B": 632, "O": 358}, "rms_displacement_along_one_axis_at_298_K_Å": {"Li": 0.113, "Al": 0.077, "B": 0.08, "O": 0.093}, "rms_displacement_along_one_axis_at_0_K_Å": {"Li": 0.082, "Al": 0.046, "B": 0.053, "O": 0.058}, "rms_displacement_by_axis_at_298_K_Å": {"Li": {"a": 0.103, "b": 0.127, "c": 0.117}, "Al": {"a": 0.067, "b": 0.085, "c": 0.084}, "B": {"a": 0.073, "b": 0.087, "c": 0.083}, "O": {"a": 0.082, "b": 0.104, "c": 0.1}}}, "structure": {"cell": {"a": 4.871, "b": 6.159, "c": 7.879, "alpha": 74.61, "beta": 89.29, "gamma": 89.49}, "sites": [["Li", "2i", 0.1682, 0.2626, 0.3892], ["Li", "2i", 0.1765, 0.9687, 0.7385], ["Li", "2i", 0.3192, 0.1037, 0.0716], ["Al", "2i", 0.3508, 0.4471, 0.7278], ["B", "2i", 0.1642, 0.6732, 0.0901], ["B", "2i", 0.3414, 0.8215, 0.4301], ["O", "2i", 0.1208, 0.3377, 0.8978], ["O", "2i", 0.2085, 0.9904, 0.3192], ["O", "2i", 0.2266, 0.7059, 0.592], ["O", "2i", 0.2924, 0.8366, 0.9681], ["O", "2i", 0.3103, 0.5139, 0.2167], ["O", "2i", 0.3882, 0.2419, 0.6045]], "relaxed_in": "r²SCAN", "starting_structure": "a measured one from the Crystallography Open Database"}, "ground_state": {"method": "r²SCAN", "program": "dft", "energy_above_hull_meV_per_atom": 16, "magnetic_order": "none"}, "notes_on_the_results": {"notes": ["The zone's boundary is listed only where a wave doubles the cell. The softest mode there has 55% of its kinetic energy on O, 23% on Al, 12% on Li and 11% on B, and moves the atoms mostly along b.", "The remaining notes are on the crystal's structure and ground state.", "Learned potentials relaxed some other structures of this formula and put them higher, and DFT didn't calculate them, so one may still be lower."]}, "run_times": {"this_property": ["r²SCAN single point, 334 runs: from 5 s (24 atoms, 64 k-points) to 31 s (48 atoms, 32 k-points) on 16 vCPUs, summing to 67 min.", "r²SCAN DFPT permittivity and Born charges with their ground state (24 atoms, 48 k-points, further k-points of its own for the field's response): 15 s on 16 vCPUs (AMD EPYC).", "phonopy, phonon spectrum and thermal properties from given force constants (24 atoms): 12 s on 4 vCPUs (AMD EPYC).", "phonopy, phonon density of states from given force constants (24 atoms): 6 s on 4 vCPUs (AMD EPYC).", "phonopy, phonon dispersion from given force constants (24 atoms): 2 s on 4 vCPUs (AMD EPYC).", "Together these used 18 vCPU-hours."]}}